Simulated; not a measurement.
{"conductor": "Rh (fcc)", "boundary": "Σ3 (112)[1-10] symmetric tilt boundary", "disorientation_deg": 60.0, "guest": "Si", "series": ["The resistance that guests add to the Σ3 (112)[1-10] symmetric tilt boundary of Rh (fcc)", "The resistance that Si adds to conductors' grain boundaries"], "method": "Landauer transmission at zero bias between two semi-infinite perfect crystals, from plane-wave PAW DFT in our DFT code, in r²SCAN, PBEsol and LAK (the meta-GGA of Lebeda, Aschebrock and Kümmel), all on one structure. The junction's potential comes from a slab of 62 atoms, with about 15 Å or more of each crystal, k-points that span 38 Å or more, a Gaussian smearing of 0.1 eV and no search for lower electronic states. Each crystal's potential comes from a bulk run of its own. The plane waves fade out smoothly around 450 eV in r²SCAN, 360 eV in PBEsol and 570 eV in LAK. The conductance per area, G, is averaged over the electrons' energies at 300 K, with the atoms at rest, and is summed over 744 inequivalent k-points in r²SCAN, which the program refined. With G₁ and G₂ the perfect crystals' ballistic conductances, the specific resistance is 1/G − (1/G₁ + 1/G₂)/2, a formula that takes the arriving electrons' directions to be randomised. 1 fΩ m² is 10⁻¹⁵ Ω m². Those sizes and methods are of the cell with 5.65 guests per nm². The clean boundary has the same cutoffs, in its own repeat.", "structure_found_by": "The clean boundary is flat, ordered and at 0 K. 2,551 trials on interatomic potentials, ranked by the learned potential PET-MAD, proposed its forms. r²SCAN relaxed the best in a periodic bicrystal, whose boundaries are about 13 Å apart, and this is the lowest that ended soundly, or the simplest that ties with it. It was then set between two perfect crystals at r²SCAN's lattice, which were held at the offset of that bicrystal's grains, and r²SCAN relaxed the 19 Å between them again, in a slab with about 7 Å or more of each. At 1.41 guests per nm², a learned potential proposed the guest's sites, r²SCAN relaxed 6 of them, and the lowest sound one was taken. Each denser cell starts from that site in a smaller repeat, with no new search, so it needn't be the lowest form at its coverage, and whether it would form wasn't calculated. Every cell was relaxed as a bicrystal with guests at one of its two boundaries, whose grains could part and slide, and then between perfect crystals as the clean one was. The guests are an ordered array, and not a random one. The dilute guest had no moment over 0.1 μB, so no cell has spin.", "tests": "On 15 ordered grain boundaries in 11 conductors, 25 Å of each crystal in the slab changed the resistance by at most 0.5%. Relaxing a region about 10 Å thicker around each of those boundaries changed its resistance by at most 2%. As a second code, SIESTA with TBtrans repeated 200 of our smaller ordered boundaries in PBEsol, on the same structures and by the same formula. Of those, 95 had a guest, and 183 were drawn at random. It gave no result on 2 more. Our DFT code's whole resistance differed from SIESTA's by a median 1.3%, and by at most 20%. In seven null tests, in which the guest was the host's own atom in a shaken supercell, the resistance came within 1.5% of the clean boundary's, and our margin for a real change is twice that. Without the refined run, what the guests add in the main method moved by a median 0.2% of the clean boundary's resistance, and by at most 3%, in 51 cells of 19 cases. A null test at copper's coherent twin was then 3.6% off, so without that run the margin is 7% at a boundary that reflects under a tenth.", "lab_check": "We found no usable measurement of what a known amount of an impurity adds to a boundary's resistance. On elemental metals' clean boundaries this method missed its lab check, as in earlier studies, since real polycrystals resisted up to several times as much.", "the_dilute_site": {"about": "In r²SCAN, PBEsol and RPBE, on r²SCAN's structures, scaled to each method's lattice, at a fixed length and at 0 K. A negative energy favours the boundary over the guest's lowest site in the bulk. In 20 tests, twice the area moved such an energy by about 0.04 eV on average (3 to 6% of the mean size), and by 0.2 eV at most. The lab check above isn't of these energies.", "sort": "in place of Rh", "distance_from_the_boundary's_plane_A": 1.4, "segregation_energy_eV": {"r²SCAN": -0.41, "PBEsol": -0.43, "RPBE": -0.4}}, "by_coverage": [{"guests_per_nm2": 1.41, "guests'_spacing_along_their_rows_and_between_those_A": [8.5, 8.3], "doubts": ["Some of these results are doubtful; see the notes after them."], "results": {"r²SCAN": {"specific_resistance_fOhm_m2": 0.43, "conductance_per_fOhm_m2": 1.16, "perfect_crystal's_ballistic_conductance_per_fOhm_m2": 2.31, "percent_of_channels_reflected": 49.9, "program's_estimate_of_the_k_sum's_error_in_the_conductance_percent": 0.8}, "PBEsol": {"specific_resistance_fOhm_m2": 0.443, "conductance_per_fOhm_m2": 1.138, "perfect_crystal's_ballistic_conductance_per_fOhm_m2": 2.3, "percent_of_channels_reflected": 50.4, "program's_estimate_of_the_k_sum's_error_in_the_conductance_percent": 0.8}, "LAK": {"specific_resistance_fOhm_m2": 0.413, "conductance_per_fOhm_m2": 1.188, "perfect_crystal's_ballistic_conductance_per_fOhm_m2": 2.33, "percent_of_channels_reflected": 49.1, "program's_estimate_of_the_k_sum's_error_in_the_conductance_percent": 0.7}}, "clean_boundary's_specific_resistance_fOhm_m2": {"r²SCAN": 0.368, "PBEsol": 0.385, "LAK": 0.347}, "added_resistance_fOhm_m2": {"r²SCAN": 0.062, "PBEsol": 0.058, "LAK": 0.066}, "added_as_percent_of_the_clean": {"r²SCAN": 17, "PBEsol": 15, "LAK": 19}, "agreement": "All 3 methods with a value have it raise the resistance, by 15% to 19%.", "in_r²SCAN": {"guest's_neighbours_within_1.25_times_its_shortest_bonds_A": {"Rh": [2.51, 2.51, 2.55, 2.56, 2.58, 2.58, 2.6, 2.63, 2.63, 2.75, 2.75]}, "widening_over_the_clean_boundary_A": -0.03, "grains'_slide_from_the_start_A": 0.06, "largest_change_in_a_distance_under_3.5_A_from_the_start_A": 0.03, "guest's_Bader_charge_e": 0.74}, "notes_on_the_results": {"doubts": ["In r²SCAN and PBEsol and LAK this cell or the clean one lacks the second, refined self-consistent run, so their difference is less sure."]}}, {"guests_per_nm2": 2.83, "guests'_spacing_along_their_rows_and_between_those_A": [5.4, 6.6], "doubts": ["Some of these results are doubtful; see the notes after them."], "results": {"r²SCAN": {"specific_resistance_fOhm_m2": 0.476, "conductance_per_fOhm_m2": 1.1, "perfect_crystal's_ballistic_conductance_per_fOhm_m2": 2.31, "percent_of_channels_reflected": 52.4, "program's_estimate_of_the_k_sum's_error_in_the_conductance_percent": 0.7}, "PBEsol": {"specific_resistance_fOhm_m2": 0.486, "conductance_per_fOhm_m2": 1.086, "perfect_crystal's_ballistic_conductance_per_fOhm_m2": 2.3, "percent_of_channels_reflected": 52.8, "program's_estimate_of_the_k_sum's_error_in_the_conductance_percent": 0.8}, "LAK": {"specific_resistance_fOhm_m2": 0.461, "conductance_per_fOhm_m2": 1.123, "perfect_crystal's_ballistic_conductance_per_fOhm_m2": 2.33, "percent_of_channels_reflected": 51.8, "program's_estimate_of_the_k_sum's_error_in_the_conductance_percent": 0.8}}, "clean_boundary's_specific_resistance_fOhm_m2": {"r²SCAN": 0.368, "PBEsol": 0.385, "LAK": 0.347}, "added_resistance_fOhm_m2": {"r²SCAN": 0.109, "PBEsol": 0.101, "LAK": 0.114}, "added_as_percent_of_the_clean": {"r²SCAN": 30, "PBEsol": 26, "LAK": 33}, "agreement": "All 3 methods with a value have it raise the resistance, by 26% to 33%.", "in_r²SCAN": {"guest's_neighbours_within_1.25_times_its_shortest_bonds_A": {"Rh": [2.51, 2.51, 2.55, 2.55, 2.58, 2.6, 2.6, 2.64, 2.64, 2.69, 2.69]}, "widening_over_the_clean_boundary_A": -0.05, "grains'_slide_from_the_start_A": 0.14, "largest_change_in_a_distance_under_3.5_A_from_the_start_A": 0.23, "guest's_Bader_charge_e": 0.75}, "notes_on_the_results": {"doubts": ["In r²SCAN and PBEsol and LAK this cell or the clean one lacks the second, refined self-consistent run, so their difference is less sure."]}}, {"guests_per_nm2": 5.65, "guests'_spacing_along_their_rows_and_between_those_A": [2.7, 6.6], "doubts": ["Some of these results are doubtful; see the notes after them."], "results": {"r²SCAN": {"specific_resistance_fOhm_m2": 0.58, "conductance_per_fOhm_m2": 0.9881, "perfect_crystal's_ballistic_conductance_per_fOhm_m2": 2.32, "percent_of_channels_reflected": 57.3, "program's_estimate_of_the_k_sum's_error_in_the_conductance_percent": 0.8}, "PBEsol": {"specific_resistance_fOhm_m2": 0.582, "conductance_per_fOhm_m2": 0.9827, "perfect_crystal's_ballistic_conductance_per_fOhm_m2": 2.3, "percent_of_channels_reflected": 57.2, "program's_estimate_of_the_k_sum's_error_in_the_conductance_percent": 0.8}, "LAK": {"specific_resistance_fOhm_m2": 0.577, "conductance_per_fOhm_m2": 0.9942, "perfect_crystal's_ballistic_conductance_per_fOhm_m2": 2.33, "percent_of_channels_reflected": 57.4, "program's_estimate_of_the_k_sum's_error_in_the_conductance_percent": 0.8}}, "clean_boundary's_specific_resistance_fOhm_m2": {"r²SCAN": 0.368, "PBEsol": 0.385, "LAK": 0.347}, "added_resistance_fOhm_m2": {"r²SCAN": 0.213, "PBEsol": 0.197, "LAK": 0.23}, "added_as_percent_of_the_clean": {"r²SCAN": 58, "PBEsol": 51, "LAK": 66}, "agreement": "All 3 methods with a value have it raise the resistance, by 51% to 66%.", "in_r²SCAN": {"guest's_neighbours_within_1.25_times_its_shortest_bonds_A": {"Rh": [2.41, 2.41, 2.42, 2.42, 2.54, 2.54, 2.59, 2.59, 2.61], "Si": [2.69, 2.69]}, "widening_over_the_clean_boundary_A": -0.17, "grains'_slide_from_the_start_A": 0.38, "largest_change_in_a_distance_under_3.5_A_from_the_start_A": 0.43, "guest's_Bader_charge_e": 1.01}, "notes_on_the_results": {"doubts": ["From its start at the searched site the grains slid by 0.4 Å, and neighbours' distances changed by up to 0.4 Å. So the boundary has changed its form, and the added resistance includes that.", "In r²SCAN and PBEsol and LAK this cell or the clean one lacks the second, refined self-consistent run, so their difference is less sure."]}}], "the_boundary": {"about": "In r²SCAN, for the clean boundary in the periodic bicrystal. A bond joins atoms within 3.24 Å. An atom is disturbed if its neighbours lie, as a root mean square, over a tenth of the shortest bond from their places in either grain.", "lattice_constants_A": [3.801, 3.801, 3.801], "energy_J_m2": 0.969, "excess_volume_A3_per_A2": 0.21, "repeat's_area_A2": 17.7, "the_boundary's_plane_is": "a glide plane", "disturbed_atoms_per_nm2": 33.9, "net_bonds_missing_per_nm2": 22.6, "shortest_distances_A": {"bicrystal": {"Rh–Rh": 2.59}, "bulk": {"Rh–Rh": 2.69}}}, "structure_at_5.65_guests_per_nm2": {"guest's_place_among_the_atoms_between_counted_from_0": 10, "repeat_in_the_plane_A": [[2.6874, 0.0, 0.0], [0.0, 6.5829, 0.0]], "lower_crystal": {"fills_the_heights_below_A": 3.207, "vectors_A": [[-2.6874, 0.0, 0.0], [0.0, -6.5829, 0.0], [1.3437, -2.1943, 0.7758]], "atoms_A": [["Rh", 0.67, 3.835, 6.698]]}, "atoms_between_A": [["Rh", 0.67, 6.027, 3.608], ["Rh", 2.014, 3.833, 4.363], ["Rh", 0.67, 1.634, 5.141], ["Rh", 2.014, 6.029, 5.952], ["Rh", 0.67, 3.841, 6.669], ["Rh", 2.014, 1.653, 7.459], ["Rh", 0.67, 6.021, 8.287], ["Rh", 2.014, 3.843, 9.061], ["Rh", 0.671, 1.604, 9.777], ["Rh", 2.014, 6.05, 10.735], ["Si", 0.671, 3.864, 11.076], ["Rh", 2.014, 1.924, 12.006], ["Rh", 2.015, 4.563, 12.956], ["Rh", 0.671, 0.186, 13.652], ["Rh", 2.015, 2.361, 14.537], ["Rh", 0.671, 4.555, 15.281], ["Rh", 2.015, 0.164, 16.014], ["Rh", 0.671, 2.358, 16.823], ["Rh", 2.015, 4.554, 17.596], ["Rh", 0.671, 0.159, 18.353], ["Rh", 2.015, 2.353, 19.139], ["Rh", 0.671, 4.549, 19.918], ["Rh", 2.015, 0.161, 20.692], ["Rh", 0.671, 2.357, 21.462]], "upper_crystal": {"fills_the_heights_above_A": 21.859, "vectors_A": [[2.6874, 0.0, 0.0], [0.0, 6.5829, 0.0], [-1.3437, 2.1943, 0.7758]], "atoms_A": [["Rh", 0.671, 0.163, 18.368]]}}, "run_times": ["r²SCAN relaxation between two leads, in our DFT code, 2 runs (42 atoms): 49 to 218 s each on 16 vCPUs (AMD EPYC, Intel Xeon).", "r²SCAN relaxation of a bicrystal and its third vector, in our DFT code, 2 runs (128 atoms): 56 to 387 s each on 32 vCPUs (AMD EPYC 9755, Intel Xeon).", "r²SCAN relaxation between two leads, in our DFT code, 2 runs (84 to 168 atoms): 137 to 737 s each on 32 vCPUs (AMD EPYC 9755, Intel Xeon).", "r²SCAN transmission in our DFT code (248 atoms): 329 s on one H100.", "PBEsol transmission in our DFT code (248 atoms): 309 s on one H100.", "LAK transmission in our DFT code (248 atoms): 403 s on one H100.", "r²SCAN transmission in our DFT code, 2 runs (62 atoms): 545 to 1,041 s each on 16 vCPUs (Intel Xeon 6975P-C).", "PBEsol transmission in our DFT code, 2 runs (62 atoms): 543 to 1,176 s each on 16 vCPUs (AMD EPYC 9755, Intel Xeon 6975P-C).", "LAK transmission in our DFT code, 2 runs (62 atoms): 691 to 1,163 s each on 16 vCPUs (Intel Xeon 6975P-C).", "r²SCAN relaxation of a bicrystal and its third vector, in our DFT code, 4 runs (32 to 64 atoms): 22 to 140 s each on 16 vCPUs (AMD EPYC, Intel Xeon 6975P-C, Intel Xeon Platinum 8488C).", "r²SCAN transmission in our DFT code (124 atoms): 1,056 s on 32 vCPUs (AMD EPYC).", "PBEsol transmission in our DFT code (124 atoms): 1,354 s on 32 vCPUs (Intel Xeon).", "LAK transmission in our DFT code (124 atoms): 1,077 s on 32 vCPUs (AMD EPYC)."]}